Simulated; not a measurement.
{"material": "amorphous Si₀.₆Al₀.₄O₁.₈ on monolayer WSe₂", "family": "amorphous insulators on monolayer channels", "design": {"channel": "WSe2", "host": "Si", "guest": "Al", "share": 0.4, "nitrogen": 0}, "what": "one cell of amorphous Si₀.₆Al₀.₄O₁.₈", "formula": "Al16O72Si24", "method": "Quenched from the melt with the learned potential PET-MAD, which also gave the vibrations, and relaxed with its cell in r²SCAN (our DFT code). The gap with vibrations is from one snapshot, so its difference from the gap at rest is noisy. A gap is at Γ. It passes over one filled level for every 20 anions, and up to as many empty ones that are spread over fewer than ten atoms. The optical permittivity is from r²SCAN in VASP.", "check_against_measurements": {"summary": "This method failed its check, against 20 barriers for holes by photoemission on MoS₂ and WS₂ of one or more layers. A change of insulator was 1.31 eV off (root mean square), where 0.5 was allowed and predicting no change gives 1.28. The values were 1.0 eV off, and the worst, one each of TiO₂ and ZnO, 2.5 eV. Three changes of channel on silica were 0.95 eV off, against 0.57. Six conduction edges by internal photoemission were from 0.4 eV too low to 1.4 eV too high. These figures are from before hydrogen was tethered to the anions in the melt. The channel's gap, which the barrier for electrons subtracts, is unchecked, as are the density, the permittivity and the bonds.", "properties": {}}, "caveats": ["By our own rule, a cell is partly crystallised if its cations' strongest Bragg peak is over half a perfect crystal's. Glassy ones have 0.15 to 0.4 of it, and some lie between.", "The hybrid's gaps of these glasses can miss those of real films by about 2 eV either way. Silica's is 9.9 eV against a measured 8.9 (Afanas'ev and Stesmans, 2000)."], "quench_ps": 13.8, "partly_crystallised": false, "density_g_cm3": 2.287, "optical_permittivity_zz": 2.185, "gap_ev": {"r2scan": 5.149, "hse06": 6.244, "dielectric_dependent_pbe0": 9.144, "dielectric_dependent_pbe0_with_vibrations": 8.674}, "cations": {"Al": {"anions_around": 4.438, "median_bond_angstrom": 1.805}, "Si": {"anions_around": 4.0, "median_bond_angstrom": 1.618}}, "largest_force_left_ev_angstrom": 0.043, "structure_from_learned_potential": {"lattice_angstrom": [[11.967, 0.0, 0.0], [0.0, 11.967, 0.0], [0.0, 0.0, 11.967]], "sites_fractional": [["O", 0.3236, 0.1329, 0.4032], ["O", 0.0156, 0.8588, 0.8757], ["O", 0.9548, 0.3262, 0.4043], ["O", 0.8207, 0.4343, 0.2683], ["Si", 0.5927, 0.1722, 0.2766], ["Si", 0.663, 0.2294, 0.0607], ["Al", 0.5624, 0.2172, 0.6721], ["Si", 0.5281, 0.0711, 0.8966], ["O", 0.3479, 0.5852, 0.0065], ["O", 0.5633, 0.7596, 0.4384], ["O", 0.2116, 0.8771, 0.7684], ["Si", 0.8227, 0.3365, 0.9095], ["O", 0.4799, 0.1917, 0.5395], ["O", 0.7223, 0.7965, 0.7459], ["O", 0.0928, 0.1995, 0.5166], ["Si", 0.6185, 0.7057, 0.7437], ["Al", 0.3184, 0.984, 0.4717], ["O", 0.899, 0.6717, 0.9286], ["O", 0.0409, 0.9683, 0.6383], ["Al", 0.0194, 0.3225, 0.0402], ["O", 0.3683, 0.478, 0.2103], ["Al", 0.0281, 0.2907, 0.7707], ["O", 0.5255, 0.4741, 0.8642], ["Si", 0.625, 0.4555, 0.7779], ["O", 0.1902, 0.9733, 0.9638], ["O", 0.2177, 0.7616, 0.3191], ["Si", 0.2848, 0.5108, 0.1079], ["O", 0.6158, 0.6326, 0.258], ["O", 0.193, 0.7501, 0.9435], ["O", 0.9709, 0.3326, 0.641], ["O", 0.4643, 0.5603, 0.3921], ["O", 0.0119, 0.74, 0.2805], ["O", 0.4289, 0.7457, 0.2729], ["Al", 0.1209, 0.7899, 0.4214], ["O", 0.5943, 0.3543, 0.6944], ["O", 0.7374, 0.4202, 0.8486], ["O", 0.0333, 0.5155, 0.3328], ["O", 0.904, 0.2649, 0.8353], ["O", 0.1378, 0.2012, 0.7327], ["Si", 0.1491, 0.8665, 0.8857], ["Si", 0.6815, 0.6916, 0.1518], ["Si", 0.9492, 0.403, 0.292], ["O", 0.0125, 0.3685, 0.1804], ["Si", 0.9757, 0.9727, 0.5252], ["O", 0.3462, 0.6437, 0.8118], ["O", 0.6077, 0.0759, 0.3681], ["O", 0.3032, 0.4037, 0.8373], ["O", 0.5152, 0.1212, 0.7732], ["Si", 0.9171, 0.7467, 0.1842], ["O", 0.6356, 0.355, 0.1045], ["Si", 0.2312, 0.335, 0.925], ["Al", 0.7534, 0.028, 0.6172], ["Si", 0.3191, 0.7043, 0.9275], ["O", 0.2506, 0.0577, 0.5985], ["O", 0.9457, 0.6142, 0.1386], ["O", 0.0573, 0.1847, 0.0516], ["O", 0.5706, 0.7102, 0.867], ["Si", 0.3193, 0.8232, 0.2616], ["Al", 0.3487, 0.0874, 0.2556], ["O", 0.2478, 0.5255, 0.3859], ["Si", 0.3673, 0.477, 0.3466], ["Si", 0.7322, 0.906, 0.8269], ["O", 0.7873, 0.7574, 0.2132], ["Al", 0.8625, 0.5658, 0.0215], ["O", 0.6484, 0.5764, 0.7128], ["O", 0.1848, 0.586, 0.1499], ["O", 0.6044, 0.7809, 0.0884], ["Si", 0.3706, 0.2433, 0.4752], ["O", 0.2732, 0.0695, 0.1323], ["O", 0.6775, 0.1511, 0.1706], ["O", 0.4666, 0.1629, 0.2292], ["Si", 0.919, 0.8021, 0.9516], ["Al", 0.1805, 0.119, 0.0248], ["O", 0.5353, 0.7661, 0.6504], ["O", 0.0944, 0.3525, 0.9002], ["Al", 0.3907, 0.514, 0.8608], ["O", 0.7802, 0.2427, 0.996], ["O", 0.1098, 0.4287, 0.5177], ["O", 0.9005, 0.4217, 0.9916], ["Si", 0.1905, 0.1819, 0.6129], ["Al", 0.5692, 0.0664, 0.5036], ["Si", 0.5522, 0.8443, 0.5425], ["Al", 0.6895, 0.3864, 0.2347], ["Al", 0.5447, 0.8141, 0.9616], ["Al", 0.3235, 0.9484, 0.0352], ["O", 0.2406, 0.3977, 0.0492], ["O", 0.7303, 0.5913, 0.0768], ["O", 0.1004, 0.6583, 0.4865], ["O", 0.2609, 0.207, 0.9414], ["Al", 0.069, 0.6138, 0.223], ["O", 0.6631, 0.1385, 0.5983], ["O", 0.3397, 0.9483, 0.3238], ["Si", 0.1258, 0.5362, 0.4417], ["O", 0.6548, 0.9339, 0.5515], ["O", 0.2996, 0.8497, 0.1355], ["O", 0.3965, 0.8124, 0.9577], ["O", 0.584, 0.1681, 0.971], ["Al", 0.1813, 0.931, 0.6424], ["O", 0.3859, 0.3517, 0.3971], ["O", 0.6236, 0.2966, 0.325], ["O", 0.7788, 0.007, 0.7557], ["O", 0.8058, 0.8741, 0.9336], ["Si", 0.0253, 0.3207, 0.5209], ["O", 0.953, 0.8265, 0.0823], ["O", 0.862, 0.0346, 0.5223], ["Si", 0.5182, 0.6751, 0.3423], ["O", 0.2221, 0.8725, 0.5124], ["O", 0.0168, 0.8977, 0.4272], ["O", 0.428, 0.02, 0.9658], ["O", 0.4586, 0.9501, 0.5216], ["O", 0.6071, 0.9433, 0.8878], ["O", 0.2866, 0.271, 0.5768]]}, "structure_after_r2scan": {"lattice_angstrom": [[12.047, 0.044, -0.182], [0.044, 11.229, -0.146], [-0.182, -0.146, 12.124]], "sites_fractional": [["O", 0.3178, 0.1211, 0.4064], ["O", 0.0152, 0.8675, 0.8813], ["O", 0.9515, 0.33, 0.4043], ["O", 0.8218, 0.4558, 0.2715], ["Si", 0.5893, 0.1964, 0.2778], ["Si", 0.6626, 0.243, 0.0635], ["Al", 0.5502, 0.2122, 0.6825], ["Si", 0.5306, 0.0777, 0.9029], ["O", 0.3393, 0.5639, 0.0116], ["O", 0.5786, 0.756, 0.4114], ["O", 0.2033, 0.8555, 0.7614], ["Si", 0.8305, 0.3222, 0.9147], ["O", 0.4721, 0.1905, 0.548], ["O", 0.7261, 0.8021, 0.7466], ["O", 0.0802, 0.1773, 0.52], ["Si", 0.6194, 0.7142, 0.7382], ["Al", 0.3248, 0.9705, 0.4707], ["O", 0.9127, 0.6713, 0.9356], ["O", 0.0522, 0.976, 0.6271], ["Al", 0.0385, 0.3267, 0.051], ["O", 0.3475, 0.465, 0.2156], ["Al", 0.0235, 0.283, 0.7703], ["O", 0.5418, 0.4801, 0.8894], ["Si", 0.6303, 0.4556, 0.7956], ["O", 0.1994, 0.9571, 0.9604], ["O", 0.1918, 0.749, 0.3033], ["Si", 0.2682, 0.4991, 0.1101], ["O", 0.6154, 0.6097, 0.2372], ["O", 0.1811, 0.7239, 0.9319], ["O", 0.9696, 0.3305, 0.6408], ["O", 0.4738, 0.5441, 0.3864], ["O", 0.9926, 0.7659, 0.2964], ["O", 0.414, 0.7178, 0.2693], ["Al", 0.1042, 0.8112, 0.412], ["O", 0.5805, 0.3562, 0.711], ["O", 0.7471, 0.4138, 0.8541], ["O", 0.0411, 0.5266, 0.3337], ["O", 0.9047, 0.2471, 0.8336], ["O", 0.1379, 0.1952, 0.7317], ["Si", 0.1468, 0.8518, 0.8782], ["Si", 0.6785, 0.6957, 0.1376], ["Si", 0.948, 0.4137, 0.2935], ["O", 0.0112, 0.3639, 0.1891], ["Si", 0.0028, 0.0354, 0.5173], ["O", 0.3453, 0.6175, 0.8155], ["O", 0.6201, 0.1071, 0.3753], ["O", 0.3176, 0.3745, 0.8493], ["O", 0.4956, 0.1215, 0.7822], ["Si", 0.9069, 0.7627, 0.191], ["O", 0.6481, 0.38, 0.1001], ["Si", 0.2277, 0.3149, 0.9214], ["Al", 0.7686, 0.0372, 0.6127], ["Si", 0.3089, 0.6821, 0.9266], ["O", 0.263, 0.0463, 0.604], ["O", 0.9481, 0.6251, 0.1502], ["O", 0.0604, 0.1761, 0.052], ["O", 0.5517, 0.7407, 0.8453], ["Si", 0.3058, 0.8028, 0.2555], ["Al", 0.3493, 0.0793, 0.2598], ["O", 0.2523, 0.537, 0.4018], ["Si", 0.3605, 0.4737, 0.3497], ["Si", 0.7425, 0.9201, 0.8259], ["O", 0.7752, 0.7699, 0.2096], ["Al", 0.8749, 0.5655, 0.0278], ["O", 0.6539, 0.5757, 0.7267], ["O", 0.1697, 0.5834, 0.1428], ["O", 0.5918, 0.7829, 0.0789], ["Si", 0.3619, 0.2377, 0.4816], ["O", 0.2813, 0.0588, 0.1319], ["O", 0.6663, 0.1616, 0.1719], ["O", 0.4613, 0.1662, 0.2417], ["Si", 0.9234, 0.8114, 0.9593], ["Al", 0.1795, 0.102, 0.0285], ["O", 0.5523, 0.7559, 0.6244], ["O", 0.0964, 0.3469, 0.8912], ["Al", 0.4031, 0.4914, 0.8732], ["O", 0.7759, 0.229, 0.9955], ["O", 0.1084, 0.4305, 0.5191], ["O", 0.9125, 0.4127, 0.9964], ["Si", 0.1917, 0.1699, 0.6176], ["Al", 0.5769, 0.0736, 0.5012], ["Si", 0.5716, 0.8393, 0.5223], ["Al", 0.6814, 0.4357, 0.2316], ["Al", 0.53, 0.8356, 0.9552], ["Al", 0.3282, 0.9306, 0.0364], ["O", 0.2154, 0.3782, 0.0515], ["O", 0.739, 0.5963, 0.0652], ["O", 0.0922, 0.6765, 0.4886], ["O", 0.2594, 0.1803, 0.9397], ["Al", 0.0789, 0.643, 0.2344], ["O", 0.6574, 0.1384, 0.6126], ["O", 0.336, 0.9302, 0.3216], ["Si", 0.1264, 0.5466, 0.4469], ["O", 0.6733, 0.9336, 0.5345], ["O", 0.2869, 0.8285, 0.1313], ["O", 0.3837, 0.7962, 0.9606], ["O", 0.5673, 0.1913, 0.9771], ["Al", 0.1831, 0.9129, 0.635], ["O", 0.3743, 0.3434, 0.3995], ["O", 0.6111, 0.3358, 0.3114], ["O", 0.7953, 0.0159, 0.7505], ["O", 0.8104, 0.8845, 0.9353], ["Si", 0.0182, 0.3234, 0.5214], ["O", 0.9487, 0.843, 0.0914], ["O", 0.8764, 0.0714, 0.5281], ["Si", 0.5213, 0.6593, 0.3279], ["O", 0.2282, 0.8583, 0.5041], ["O", 0.0443, 0.9577, 0.4146], ["O", 0.4548, 0.9895, 0.9775], ["O", 0.4722, 0.9461, 0.5073], ["O", 0.6236, 0.9648, 0.8848], ["O", 0.2726, 0.2714, 0.5742]]}, "run_times": ["r²SCAN and HSE06 on the channel in our DFT code, 2 runs (3 to 12 atoms): 24 to 45 s each on 16 vCPUs (AMD EPYC, Intel Xeon).", "melt, quench and vibrations of the glass with PET-MAD, 6 runs (112 atoms): 2,626 to 3,510 s each on 4 vCPUs (AMD EPYC).", "r²SCAN relaxation of the glass in our DFT code, 6 runs (112 atoms): 91 to 248 s each on 16 vCPUs (AMD EPYC, Intel Xeon).", "levels of the glass in our DFT code, once with HSE06 and twice with dielectric-dependent PBE0, 6 runs (112 atoms): 170 to 353 s each on 16 vCPUs (AMD EPYC, Intel Xeon).", "melt and quench of the film with PET-MAD, 16 runs (152 atoms): 1,633 to 2,027 s each on 4 vCPUs (AMD EPYC).", "relaxation of the sheet on the film with PET-MAD and D3, 16 runs (188 atoms): 187 to 802 s each on 4 vCPUs (AMD EPYC, Intel Xeon).", "r²SCAN+rVV10 relaxation of the stack in our DFT code, 16 runs (188 atoms): 64 to 262 s each on 16 vCPUs (AMD EPYC, Intel Xeon)."]}